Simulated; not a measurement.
{"formula": "LiTlPuCl5", "space_group": "C2/c", "property": "refractive index and optical absorption", "method": {"name": "r²SCAN+rVV10 by independent particles, moved to HSE06's gap, without excitons, local fields, phonons or spin–orbit coupling", "program": "dft", "known_error": "We have no test on magnets, and in our tests on 54 other crystals with direct gaps over 1.2 eV, it missed the refractive index measured below the gap by 3% on average."}, "notes": ["Spin–orbit coupling, which is left out, splits a partly filled f shell, and may change the gap and this spectrum markedly.", "The onsets share the error of HSE06's gap. We have no test on such magnets, and in our tests on four magnetic dioxides of actinides HSE06 missed the measured gap by 0.3 eV on average.", "Coordinates of k are in the reciprocal axes of the conventional cell.", "The remaining notes are on the crystal's structure and ground state.", "A partly filled 5f shell has several states in r²SCAN, and a calculation can end in one that is up to 0.1 eV per atom above the lowest, with another gap and another ranking of the magnetic orders.", "r²SCAN puts the filled 5f levels of plutonium too high and the empty ones too low, so the real gap may be much wider than r²SCAN's, as it was by 1.5 to 2 eV in our tests of three dioxides.", "With spin–orbit coupling a gap in r²SCAN+rVV10 is usually too narrow, so it needn't be nearer the real one than the gap without.", "r²SCAN+rVV10 can choose the wrong magnetic order, or give one to a crystal that really has none."], "caution": "Some of these results are doubtful; see the notes after them.", "values": {"refractive_index_at_long_wavelengths": 1.72, "electronic_permittivity": 2.96, "refractive_index_at_589_nm": 1.75, "refractive_index_at_589_nm_by_polarisation": {"at 13° from c": 1.72, "at 34° from a": 1.76, "along b": 1.76}, "birefringence_at_long_wavelengths": 0.042, "birefringence_at_589_nm": 0.041, "abbe_number": 41, "onset_of_direct_absorption_at_1_per_μm_eV": 3.83, "onset_above_band_gap_eV": 0.31, "onset_of_direct_absorption_at_10_per_μm_eV": 6.2, "direct_absorption_at_589_nm_per_μm": 0, "efficiency_of_an_ideal_solar_cell_0.5_μm_thick_by_direct_absorption_percent": 0.5}, "structure": {"cell": {"a": 8.543, "b": 12.005, "c": 9.749, "beta": 110.43}, "sites": [["Li", "4e", 0, 0.3134, 0.25], ["Tl", "4e", 0, 0.6355, 0.25], ["Pu", "4a", 0, 0, 0], ["Cl", "4e", 0, 0.8989, 0.25], ["Cl", "8f", 0.1212, 0.1996, 0.1193], ["Cl", "8f", 0.1824, 0.4272, 0.444]], "relaxed_in": "r²SCAN+rVV10", "starting_structure": "a calculated one from the Alexandria database"}, "ground_state": {"method": "r²SCAN+rVV10", "program": "dft", "energy_above_hull_meV_per_atom": 76, "magnetic_order": "ferromagnetic", "kind_of_order_is_decided_in_this_method": false}, "notes_on_the_results": {"notes": ["Every transition is moved up by 2.46 eV, which makes the least direct gap 3.53 eV, as in HSE06. That is also its band gap, to within 0.02 eV.", "The transition across r²SCAN+rVV10's least direct gap, at the zone-boundary point k = (0, 1, 0), is forbidden or nearly so: its Kane energy 2|p|²/m is under 0.01 eV. No transition at that point up to 3.0 eV higher has a mean Kane energy of 1 eV.", "Direct absorption that is under 1 per μm, but can still matter in a thick piece, begins at the least direct gap of 3.53 eV.", "Some polarisation reaches 1 per μm at 3.58 eV, and each has done so by 5.52 eV. But they don't all reach it at once until 5.69 eV.", "Up to 11 eV, the mean ε₂, smoothed by 0.1 eV, has peaks of 0.20 at 3.9 eV, 1.4 at 6.5 eV and 5.6 at 9.1 eV.", "The shift exceeds the gap that it corrects, so the strength of the absorption near the edge is uncertain. Where that absorption is strong, the index is uncertain too, even at long wavelengths. In a magnet one shift for all transitions is crude, and those within an ion's own shell, which colour many such crystals, are missing. With Tl and Pu, spin–orbit coupling could lower the edge by anything from almost nothing to about 1.2 eV, and no value from this spectrum is corrected for that. If p, d or f levels of Tl and Pu form a band edge, spin–orbit coupling mixes them, which can brighten a weak or forbidden transition, though not one that parity forbids, and can shrink the spread between polarisations. r²SCAN+rVV10 misplaces the f levels of Pu, so the transitions from or to them are unreliable.", "The remaining notes are on the crystal's structure and ground state.", "The ground state's moments on plutonium are the spins alone, without the orbital moments that spin–orbit coupling brings. The real moments on plutonium, and their order, may be quite different, or they may vanish.", "The magnetic order is undecided, since the lowest states are too close to rank with confidence."]}, "run_times": {"this_property": ["HSE06 single point with band energies, 2 runs (16 atoms, 18 k-points, bands at 4 k-points, spin-polarised): 7.5 to 8.4 min each on 16 vCPUs (Intel Xeon).", "PBEsol+U single point, 2 runs (16 atoms, 9 k-points, spin-polarised): 21 to 62 s each on 4 vCPUs (Intel Xeon).", "PBEsol+U search for the lowest filling of the orbitals (16 atoms, 9 k-points, spin-polarised, light settings): 2.0 min on 4 vCPUs (Intel Xeon).", "r²SCAN+rVV10 single point with independent-particle optics, 2 runs (16 atoms, 96 k-points, spin-polarised): 3.2 min (1 k-point for the optics, 50 empty bands) and 16 min (107 empty bands, k·p interpolation between the k-points) on 16 vCPUs (Intel Xeon).", "Together these used 9.6 vCPU-hours."]}}